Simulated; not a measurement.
{"material": "amorphous Sn₇₇Zn₁₃W₁₀ oxide", "nominal_atomic_percent": {"O": 66.33, "Sn": 25.93, "W": 3.37, "Zn": 4.38}, "how_its_cells_were_made": "The learned potential PET-MAD-S 1.6 cooled 6 melts of about 100 atoms (starting temperature 3100 to 3500 K) at 68 to 77 K/ps, with its pressure corrected to DFT's, to 45% of their starting temperature, and then to 300 K in a few ps. VASP, in r²SCAN+rVV10 without spin, then relaxed each glass's atoms and volume at 0 K. Springs kept the hot anions from pairing. So fast a quench leaves more disorder than a real glass has, and the composition may really crystallise or unmix.", "cell": "Number 3 of 6. One cell's values scatter about the glass's.", "atoms_in_the_cell": {"O": 65, "Sn": 26, "W": 3, "Zn": 4}, "structure": {"method": "A learned potential's quench, last relaxed in r²SCAN+rVV10 by our DFT code.", "cubic_cell_side_angstrom": 10.699, "positions_angstrom": {"O": [[1.32, 5.76, 9.83], [6.31, 2.84, 1.21], [8.42, 2.62, 8.17], [8.9, 1.98, 2.77], [3.63, 3.3, 1.76], [0.22, 2.46, 9.16], [7.55, 9.99, 2.48], [10.43, 1.29, 6.4], [10.57, 10.22, 3.72], [4.19, 10.34, 5.03], [5.8, 5.34, 4.82], [1.92, 8.69, 3.27], [3.08, 3.15, 9.87], [10.03, 5.2, 2.61], [9.56, 6.75, 0.57], [0.75, 3.83, 0.72], [7.13, 4.69, 7.28], [3.13, 0.52, 2.65], [2.39, 1.59, 7.71], [7.17, 7.1, 1.99], [8.9, 1.05, 0.23], [6.99, 5.92, 10.15], [4.95, 8.44, 3.48], [4.91, 1.62, 6.59], [3.32, 6.39, 4.59], [6.39, 0.86, 9.46], [5.56, 0.39, 1.21], [10.03, 8.46, 6.38], [6.42, 10.09, 6.85], [2.19, 8.11, 8.93], [1.7, 9.51, 6.11], [0.06, 4.2, 7.38], [10.49, 9.05, 1.29], [4.3, 8.28, 1.0], [7.49, 7.85, 7.95], [2.06, 9.2, 0.54], [8.61, 10.17, 8.18], [3.74, 10.05, 7.84], [7.74, 8.73, 10.54], [2.39, 1.63, 5.26], [2.02, 6.47, 1.58], [7.36, 4.66, 2.87], [0.78, 6.57, 4.83], [4.09, 5.7, 10.31], [9.03, 5.38, 5.11], [6.02, 1.2, 3.74], [8.28, 10.64, 5.11], [9.2, 7.75, 3.63], [0.54, 10.68, 8.93], [10.51, 3.39, 5.01], [10.37, 8.03, 9.15], [4.58, 5.69, 7.16], [7.05, 7.59, 5.44], [5.32, 8.36, 9.39], [1.71, 4.29, 3.57], [4.28, 3.48, 4.25], [9.1, 5.45, 8.68], [8.84, 3.83, 10.68], [1.05, 1.07, 0.73], [4.75, 5.83, 2.15], [5.6, 3.4, 9.32], [0.75, 1.74, 3.12], [7.99, 2.52, 5.38], [3.58, 0.5, 10.16], [2.67, 4.14, 6.22]], "Sn": [[6.74, 9.72, 8.94], [3.42, 7.42, 2.73], [2.61, 2.4, 3.37], [2.56, 4.73, 0.58], [8.6, 7.2, 9.51], [5.58, 6.87, 0.5], [0.78, 9.05, 7.81], [8.12, 9.05, 6.32], [5.48, 4.01, 2.68], [8.86, 3.92, 6.53], [3.57, 9.17, 9.89], [0.42, 8.56, 4.66], [8.65, 8.52, 1.78], [9.77, 1.29, 4.47], [7.59, 6.39, 3.96], [4.95, 10.33, 3.01], [10.57, 4.4, 9.6], [5.02, 1.88, 10.52], [1.16, 2.71, 6.57], [7.47, 1.1, 1.68], [6.65, 1.08, 5.66], [7.44, 4.09, 9.22], [1.87, 1.44, 9.69], [9.43, 1.05, 9.0], [0.84, 7.59, 0.11], [1.25, 10.34, 2.1]], "W": [[3.5, 0.43, 6.44], [4.07, 5.08, 5.47], [0.15, 5.04, 4.12]], "Zn": [[4.18, 4.59, 8.74], [6.43, 6.47, 6.95], [10.36, 2.33, 1.42], [8.5, 5.16, 1.34]]}}, "density": {"method": "The volume that VASP's r²SCAN+rVV10 gave after the learned potential's quench.", "known_error": "It was 4% from the measured density (root mean square) in 45 oxide glasses and dense films.", "g_per_cm3": 6.7}, "thermal_conductivity": {"method": "Calculated by the harmonic theory of Allen and Feldman, in r²SCAN+rVV10 without spin, by our plane-wave PAW DFT code. That relaxed the cell's atoms again at its volume, to 0.003 eV/Å, and found its force constants by perturbation theory, at 500 eV and Γ. They were interpolated to 4×4×4 wavevectors, with the long-ranged forces of the Born charges. A mode's diffusivity sums its couplings to the others by the heat flux, and we gave that sum's delta function a Gaussian's standard deviation of 1.1 meV, which is four spacings of the lower half of the modes. The modes have Bose–Einstein statistics, and the structure is frozen at every temperature. Anharmonicity, the long free paths of sound waves, any electrons' heat and a film's interfaces are left out.", "known_error": "It usually reads low, and it failed its check on films. For about 55 bulk oxide glasses at room temperature, it gave a median 0.8 of the measured value, and 0.65 to 1.1 for eight in ten. About a quarter of those were measured as diffusivities, which we multiplied by our own heat capacities. For 19 oxide and nitride films the median was 0.8 too, but that range was 0.5 to 1.6, and it predicted the changes between one laboratory's films no better than assuming none. In–Zn and In–Ga–Zn oxides read 0.45 to 0.75, and no oxide of Hf or Zr could be checked. Other temperatures are nearly unchecked, and the cold values can be much lower still, as Si₃N₄'s was at 100 K.", "at_300_k_w_per_m_k": 0.785, "along_x_y_and_z_at_300_k_w_per_m_k": [0.854, 0.713, 0.787], "by_temperature_w_per_m_k": {"100 K": 0.413, "150 K": 0.558, "200 K": 0.661, "250 K": 0.733, "300 K": 0.785, "400 K": 0.848, "500 K": 0.884, "600 K": 0.905}}, "dielectric_response": {"method": "Perturbation theory in r²SCAN+rVV10 by our DFT code, on a shifted 2×2×2 mesh, with the ions' part from the harmonic modes at Γ. One soft mode can dominate that part in a cell.", "known_error": "These weren't themselves checked against measurements. In 356 oxide cells both constants were a median 2% above those of a method in VASP, whose static constant erred by about 25% against measured oxides. That one was 1.6 to 1.8 times too high for five of nine films with much La or Zr, and only 0.4 to 0.6 of the four highest measured constants, those of Nb₂O₅, SrTa₂O₆, LaLuO₃ and a bismuth borate.", "electronic_dielectric_constant": 4.35, "static_dielectric_constant": 16.3, "mean_born_charges_e": {"O": -2.1, "Sn": 4.24, "W": 5.55, "Zn": 2.32}}, "run_times": ["r²SCAN+rVV10 relaxation, perturbation theory with a field and Allen–Feldman sums in our DFT code (98 atoms): 608 s on 16 vCPUs (AMD EPYC)."]}